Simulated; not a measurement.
{"formula": "Na3GaF6", "space_group": "R-3", "property": "band gap", "method": {"name": "HSE06, without phonons or spin–orbit coupling, but for the values that name the coupling", "program": "dft"}, "notes": ["Coordinates of k are in the reciprocal axes of the conventional cell."], "values": {"band_gap_eV": 8.55, "gap_type": "indirect", "valence_top_at": "zone-boundary point k = (0.5, 0, 0.5)", "conduction_bottom_at": "Γ", "least_direct_gap_eV": 8.6, "least_direct_gap_at": "Γ", "band_gap_with_spin_orbit_eV": 8.54}, "structure": {"cell": {"a": 5.624, "c": 13.659}, "sites": [["Na", "3a", 0, 0, 0], ["Na", "6c", 0, 0, 0.2746], ["Ga", "3b", 0, 0, 0.5], ["F", "18f", 0.0439, 0.4151, 0.2483]], "relaxed_in": "r²SCAN", "starting_structure": "a calculated one from the Open Quantum Materials Database"}, "ground_state": {"method": "r²SCAN", "program": "dft", "energy_above_hull_meV_per_atom": 13, "band_gap_eV": 7.12, "magnetic_order": "none"}, "notes_on_the_results": {"notes": ["The gap with spin–orbit coupling is HSE06's, less the 0.01 eV that the coupling takes from the gap in r²SCAN on this structure.", "The remaining notes are on the crystal's structure and ground state.", "The crystal lies 13 meV per atom above another structure of this formula, one built by analogy with a form of Na₃AlF₆, in space group P2_1/c."], "on_the_method": {"known_error": "In our tests on 19 halides to which it gave over 6 eV, HSE06 was 2 eV narrower than the measured gap on average."}}, "run_times": {"this_property": ["HSE06 single point with band energies (10 atoms, 50 k-points, bands at 3 k-points): 21 s on 16 vCPUs (Intel Xeon).", "r²SCAN+SOC single point with band energies (10 atoms, 4×4×4 k-mesh, with a search for the band edges over many further k-points): 5 s on 16 vCPUs (Intel Xeon).", "Together these used 6.9 vCPU-minutes.", "Of these, the runs added for a study of the band edges with spin–orbit coupling (methods run: r²SCAN+SOC) used 80 vCPU-seconds.", "A calculation may also rest on runs that weren't added for it."]}}